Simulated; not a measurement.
{"film": "amorphous In–Zn oxide (In:Zn = 1:3)", "defect": "one added H", "method": "Plane-wave PAW DFT in VASP 6.6.1, with the potentials In_d, Ga_d_GW, Zn, O and H, at 450 eV, in a periodic amorphous cell of about 72 metal atoms, made self-consistent at the one k-point (¼, ¼, ¼). Each run begins with a rough one in PBEsol, which in a charged cell gives a BRMIX warning, as it starts from neutral atoms. Every run is a single point at a structure that r²SCAN relaxed in our DFT code, in a cell that a learned potential had quenched. A defect's structure is a minimum from a search about one site. It needn't be the lowest there, nor its charge the stable one. The cell has one defect for about 100 O, and a uniform background cancels any charge. Its O are matched to the perfect film's by the least movement, which also names any vacant site, and a distance from the defect is from the nearest of that site and its H. r²SCAN and LAK are meta-GGAs, and HSE06 is a screened hybrid. A shift is a core electron's binding energy, as XPS sees it, less its element's mean in the perfect cell. An initial-state shift has no hole, and is that of the depth of r²SCAN's 1s level, for the metals too. A shift with the hole comes from the cost in total energy of taking an electron from one atom's O 1s, In 3d, Ga 2p or Zn 2p shell and out of the cell, while the valence electrons relax, without spin, and the atoms and the other core electrons are held. That cost less the 1s level's depth is set against its mean over eight O, or two atoms of that metal, drawn at random from the perfect cell, and the difference is added to the initial-state shift. A defect's cell is aligned with the perfect one on the levels of the half of the atoms that lie furthest from the defect. The atoms described are any hydroxyl's O, the nearest metal to any H on metal and, where electrons are trapped, the nearby metal or pair of metals whose spheres gain most s electrons in r²SCAN. Beside an H, those must also match the metals that hold the electrons in our DFT code. If that leaves no O or no metal, the most changed one is added, which is that within 4 Å whose 1s level the defect moves most, up or down. In, Ga and Zn count as bonded to O within 2.65, 2.35 and 2.5 Å, and to H within 2.45, 2.2 and 2.25, and H to O within 1.3.", "film's_making": "The film is modelled by 7 cubic, periodic and stoichiometric cells of 153 atoms, with no surface and no hydrogen of their own. A learned potential cooled each from a melt, at 30 K/ps from 1,900 to 700 K, at no pressure. Most compositions were cooled more slowly, but those like this one then tend to crystallise. 3 more of this film's cells were dropped for beginning to crystallise. r²SCAN relaxed the cells to zero pressure, though a cube keeps a shear stress of about 1 GPa, and aged them: it put a vacancy (neutral, and +2) or a proton at each O, or a hydride beside each metal atom, relaxed, undid that and relaxed again, and kept any form that was over 0.04 eV lower with no O–O or metal–metal bond. A wider search can still find lower ones. A sputtered or ALD film isn't made so, and its structure may differ.", "known_errors": "An initial-state shift can have the wrong sign beside a defect: in our first 450 or so defects, r²SCAN's hole added 0.4 to 1.0 eV at a hydroxyl, and took 0.3 to 1.0 eV from a metal with trapped electrons, 0.2 ± 0.1 from a hydride's metal and 0.1 ± 0.2 from an O beside a vacancy. Beside a charged defect that was alone, with no free carriers, the shifts would be roughly 0.2 eV higher for each positive charge and lower for each negative one, which can be 100% of them, and that isn't added. The few drawn atoms leave the zero of the shifts with a hole unsure by about 0.04 eV, or 8% of a shift of 0.5 eV. In five defects' cells, a cutoff of 600 eV or four k-points moved r²SCAN's shifts by at most 0.01 eV, or 2% of their mean size. Between gases, such shifts were within about 5% of those of PySCF with all electrons, though each metal had only two or three gases. No larger cell was tried, and no second code has repeated a film.", "lab_check": "Against hydroxyls' measured O 1s shifts in eight crystalline hydroxides and oxyhydroxides, r²SCAN's were 14% (0.16 eV) off on average, mostly too small, which passes our bar of 25%. LAK's and HSE06's were 12% off. In amorphous InGaZnO₄, ZnGa₂O₄ and ZnAl₂O₄, seven separations of O 1s from a metal's line, less the same in that metal's own oxide, were 92% (0.23 eV) off in r²SCAN, which misses that bar, though the sources themselves scatter by 0.1 to 0.3 eV. The shifts of metal–metal bonds in GaSe and InSe had the right sign and were 33% too small, but are too few for a test. No shift at a vacancy or a hydride was checked.", "series": "XPS shifts: added H atoms in amorphous In–Zn oxide (In:Zn = 1:3)", "cell": {"name": "cell 7, site 131", "atoms_with_no_defect": "In18 Zn54 O81", "side_Å": 12.42, "film's_density_g/cm³": 6.03}, "charge": "+1", "hydrogen_is": "a hydroxyl", "atoms_within_4_Å_of_the_defect_or_described_below,_by_their_numbers_in_this_cell,_xyz_in_Å": "H 153: 0.00 0.00 0.00; O 86: 0.28 -0.68 -0.64; O 141: -0.95 -0.11 1.67; Zn 60: -2.24 0.55 0.34; In 11: -1.00 -2.21 0.56; In 15: 2.18 -1.23 0.06; In 13: -0.99 -0.69 -2.43; O 122: -2.38 -1.08 -0.84; O 127: 2.28 0.27 1.51; In 1: 0.69 1.19 2.48; O 151: -1.65 2.24 -0.62; O 131: 0.06 0.97 -2.92; O 90: 0.98 -2.58 1.42; Zn 65: 1.97 1.21 -2.18; O 74: 0.35 3.15 1.55; O 111: 2.98 -0.44 -1.86; Zn 53: -0.87 2.64 -2.37; Zn 35: 1.28 3.47 -0.13; O 106: 2.69 2.58 -0.97; O 112: -0.29 -2.59 -2.87", "about_this_form": ["A wider search in r²SCAN has since found a lower form at this site and charge."], "atoms": [{"line": "O 1s of atom 86", "is": "a hydroxyl's O", "neighbours_(and_how_many_O_each_metal_has)": "In at 2.10 Å (6 O), In at 2.20 Å (5 O), In at 2.32 Å (6 O); H at 0.973 Å", "from_the_defect_Å": 0.97, "in_the_perfect_film": "In at 2.03 Å (6 O), In at 2.07 Å (5 O), In at 2.10 Å (6 O)", "moved_from_there_Å": 0.22, "initial-state_shift_in_r²SCAN_eV": 1.06, "of_which_the_change_from_the_perfect_film_eV": 1.86, "shift_with_the_hole_eV": {"r²SCAN": 1.84, "LAK": 2.02, "HSE06": 1.88}}, {"line": "In 3d of atom 11", "is": "the most changed metal within 4 Å", "neighbours": "O at 2.14, 2.16, 2.19, 2.26, 2.32 and 2.37 Å; nearest metal Zn at 3.03 Å", "from_the_defect_Å": 2.49, "in_the_perfect_film": "O at 2.10, 2.17, 2.18, 2.26, 2.36 and 2.36 Å; nearest metal Zn at 2.95 Å", "moved_from_there_Å": 0.07, "initial-state_shift_in_r²SCAN_eV": 0.43, "of_which_the_change_from_the_perfect_film_eV": 0.41, "shift_with_the_hole_eV": {"r²SCAN": 0.4, "LAK": 0.43, "HSE06": 0.39}}], "other_atoms_within_4_Å": {"columns": "the atom (and its neighbours), its distance from the defect in Å, its initial-state shift in r²SCAN, and the change in that from the perfect film, in eV", "rows": ["O 141 (In3Zn) 1.92 0.21 0.28", "Zn 60 (4 O) 2.33 0.06 0.29", "In 15 (6 O) 2.50 -0.40 0.30", "In 13 (5 O) 2.71 -0.15 0.39", "O 122 (In3Zn) 2.75 0.05 0.41", "O 127 (In3) 2.75 -0.20 0.12", "In 1 (5 O) 2.83 0.51 0.10", "O 151 (Zn4) 2.85 0.12 0.04", "O 131 (InZn3) 3.08 0.02 0.07", "O 90 (In3, was In3Zn) 3.10 -0.31 0.15", "Zn 65 (4 O) 3.18 -0.13 0.08", "O 74 (In2Zn2) 3.53 0.54 0.01", "O 111 (InZn3) 3.54 0.19 0.10", "Zn 53 (4 O) 3.65 -0.14 0.02", "Zn 35 (4 O) 3.70 0.66 -0.08", "O 106 (Zn4) 3.85 0.14 -0.04", "O 112 (InZn3) 3.88 0.05 0.24"]}, "initial-state_shifts_in_r²SCAN_of_the_cell's_80_O_other_than_a_hydroxyl's": {"mean_change_from_the_perfect_film_of_the_10_within_4_Å_eV": 0.14, "greatest_eV": {"here": 0.73, "at_the_same_sites_in_the_perfect_film": 0.6}, "number_over_+0.8_eV": {"here": 0, "at_the_same_sites_in_the_perfect_film": 0}}, "rough_addition_to_the_shifts_beside_the_defect_if_it_were_alone,_with_no_background_or_free_carriers,_as_a_point_charge_in_the_film's_calculated_static_permittivity_eV": 0.2, "mean_seconds_for_one_hole_on_16_vCPUs,_with_the_last_two_starting_from_r²SCAN's_orbitals": {"the start in PBEsol": 164, "r²SCAN": 264, "LAK": 402, "HSE06": 1768}, "run_times": ["r²SCAN ground state, with core levels and field gradients, in VASP, 2 runs (153 to 154 atoms): 355 to 466 s each on 16 vCPUs (AMD EPYC, Intel Xeon).", "single points with a core hole in r²SCAN, then LAK, then HSE06, in VASP, 2 runs (154 atoms): 2,233 to 2,963 s each on 16 vCPUs (AMD EPYC, Intel Xeon).", "LAK ground state, with core levels and field gradients, in VASP (154 atoms): 561 s on 16 vCPUs (Intel Xeon).", "HSE06 ground state, with core levels and field gradients, in VASP (154 atoms): 1,617 s on 16 vCPUs (Intel Xeon)."]}